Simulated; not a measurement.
{"series": "Responses to fields and strains: AlN with n Mg on cation sites and n Si on cation sites, in a cell of 48 formula units, as a film at +3% strain", "what_changes": "the number n", "about": "These values are gathered from the members' own records, and the series may have further members that aren't given here. A pair of members is compared in the methods that have both. The methods disagree on it if two put it in opposite orders, each by more than any stated margin, and it's otherwise too close to tell if one is within that margin. Signs are counted likewise. A percentage is null where the mean size is within the margin. Agreement between methods doesn't show that they're right.", "quantities": [{"quantity": "the wurtzite phase's static permittivity along c", "methods_and_checks": ["DFT, for one domain at 0 K, from structures that the learned potential PET-MAD proposed. Each functional has its own relaxations. Against measurements, the static permittivity of stress-free cells in r²SCAN+rVV10 had errors of −35 to +15% (9 values) in AlN and its alloys."], "members": [{"member": "n = 0 (Al48N48)", "r²SCAN+rVV10": 9.77, "r²SCAN": 9.76, "PBEsol": 10.56, "LDA": 10.27}, {"member": "n = 4 (Al40Mg4Si4N48)", "r²SCAN+rVV10": 9.95, "r²SCAN": 9.94, "PBEsol": 10.78, "LDA": 10.5}, {"member": "n = 8 (Al32Mg8Si8N48)", "r²SCAN+rVV10": 9.98, "r²SCAN": 9.98, "PBEsol": 10.79, "LDA": 10.51}], "agreement": {"margin": 0.05, "all methods": {"on_each_member's_sign": {"agree": 3, "disagree": 0}, "on_each_pair's_order": {"agree": 2, "disagree": 0, "too_close_to_tell": 1}}, "r²SCAN against r²SCAN+rVV10": {"on_each_member's_sign": {"agree": 3, "disagree": 0}, "on_each_pair's_order": {"agree": 2, "disagree": 0, "too_close_to_tell": 1}, "mean_difference": -0.00667, "mean_absolute_difference_as_percent_of_the_mean_size": 0.1, "mean_absolute_difference_in_changes_between_members_as_percent_of_their_mean_size": 4.8}, "PBEsol against r²SCAN+rVV10": {"on_each_member's_sign": {"agree": 3, "disagree": 0}, "on_each_pair's_order": {"agree": 2, "disagree": 0, "too_close_to_tell": 1}, "mean_difference": 0.81, "mean_absolute_difference_as_percent_of_the_mean_size": 8.2, "mean_absolute_difference_in_changes_between_members_as_percent_of_their_mean_size": 19.0}, "LDA against r²SCAN+rVV10": {"on_each_member's_sign": {"agree": 3, "disagree": 0}, "on_each_pair's_order": {"agree": 2, "disagree": 0, "too_close_to_tell": 1}, "mean_difference": 0.527, "mean_absolute_difference_as_percent_of_the_mean_size": 5.3, "mean_absolute_difference_in_changes_between_members_as_percent_of_their_mean_size": 23.8}}}, {"quantity": "the wurtzite phase's e33, in C/m²", "methods_and_checks": ["DFT, for one domain at 0 K, from structures that the learned potential PET-MAD proposed. Each functional has its own relaxations. Against measurements, the constants e of stress-free cells in r²SCAN+rVV10 had errors of −13 to +24% (14 values) in AlN and its alloys."], "members": [{"member": "n = 0 (Al48N48)", "r²SCAN+rVV10": 2.13, "r²SCAN": 2.08, "PBEsol": 2.25, "LDA": 2.32}, {"member": "n = 4 (Al40Mg4Si4N48)", "r²SCAN+rVV10": 2.15, "r²SCAN": 2.08, "PBEsol": 2.28, "LDA": 2.36}, {"member": "n = 8 (Al32Mg8Si8N48)", "r²SCAN+rVV10": 2.09, "r²SCAN": 2.02, "PBEsol": 2.2, "LDA": 2.28}], "agreement": {"margin": 0.015, "all methods": {"on_each_member's_sign": {"agree": 3, "disagree": 0}, "on_each_pair's_order": {"agree": 2, "disagree": 0, "too_close_to_tell": 1}}, "r²SCAN against r²SCAN+rVV10": {"on_each_member's_sign": {"agree": 3, "disagree": 0}, "on_each_pair's_order": {"agree": 2, "disagree": 0, "too_close_to_tell": 1}, "mean_difference": -0.0633, "mean_absolute_difference_as_percent_of_the_mean_size": 3.0, "mean_absolute_difference_in_changes_between_members_as_percent_of_their_mean_size": 33.3}, "PBEsol against r²SCAN+rVV10": {"on_each_member's_sign": {"agree": 3, "disagree": 0}, "on_each_pair's_order": {"agree": 3, "disagree": 0}, "mean_difference": 0.12, "mean_absolute_difference_as_percent_of_the_mean_size": 5.7, "mean_absolute_difference_in_changes_between_members_as_percent_of_their_mean_size": 33.3}, "LDA against r²SCAN+rVV10": {"on_each_member's_sign": {"agree": 3, "disagree": 0}, "on_each_pair's_order": {"agree": 3, "disagree": 0}, "mean_difference": 0.197, "mean_absolute_difference_as_percent_of_the_mean_size": 9.3, "mean_absolute_difference_in_changes_between_members_as_percent_of_their_mean_size": 33.3}}}, {"quantity": "the wurtzite phase's d33 with its plane clamped, in pm/V", "methods_and_checks": ["DFT, for one domain at 0 K, from structures that the learned potential PET-MAD proposed. Each functional has its own relaxations. Against measurements, the constants d of stress-free cells in r²SCAN+rVV10 had errors of −22 to +28% (9 values) in AlN and its alloys."], "members": [{"member": "n = 0 (Al48N48)", "r²SCAN+rVV10": 7.27, "r²SCAN": 7.08, "PBEsol": 8.55, "LDA": 8.44}, {"member": "n = 4 (Al40Mg4Si4N48)", "r²SCAN+rVV10": 7.86, "r²SCAN": 7.54, "PBEsol": 9.24, "LDA": 9.19}, {"member": "n = 8 (Al32Mg8Si8N48)", "r²SCAN+rVV10": 7.91, "r²SCAN": 7.61, "PBEsol": 9.24, "LDA": 9.21}], "agreement": {"margin": 0.05, "all methods": {"on_each_member's_sign": {"agree": 3, "disagree": 0}, "on_each_pair's_order": {"agree": 2, "disagree": 0, "too_close_to_tell": 1}}, "r²SCAN against r²SCAN+rVV10": {"on_each_member's_sign": {"agree": 3, "disagree": 0}, "on_each_pair's_order": {"agree": 2, "disagree": 0, "too_close_to_tell": 1}, "mean_difference": -0.27, "mean_absolute_difference_as_percent_of_the_mean_size": 3.5, "mean_absolute_difference_in_changes_between_members_as_percent_of_their_mean_size": 20.3}, "PBEsol against r²SCAN+rVV10": {"on_each_member's_sign": {"agree": 3, "disagree": 0}, "on_each_pair's_order": {"agree": 2, "disagree": 0, "too_close_to_tell": 1}, "mean_difference": 1.33, "mean_absolute_difference_as_percent_of_the_mean_size": 17.3, "mean_absolute_difference_in_changes_between_members_as_percent_of_their_mean_size": 15.6}, "LDA against r²SCAN+rVV10": {"on_each_member's_sign": {"agree": 3, "disagree": 0}, "on_each_pair's_order": {"agree": 2, "disagree": 0, "too_close_to_tell": 1}, "mean_difference": 1.27, "mean_absolute_difference_as_percent_of_the_mean_size": 16.5, "mean_absolute_difference_in_changes_between_members_as_percent_of_their_mean_size": 25.0}}}, {"quantity": "the wurtzite phase's thickness coupling kt², in %", "methods_and_checks": ["DFT, for one domain at 0 K, from structures that the learned potential PET-MAD proposed. Each functional has its own relaxations. Against measurements, the coupling of stress-free cells in r²SCAN+rVV10 had errors of −4 to +94% (7 values) in AlN and its alloys."], "members": [{"member": "n = 0 (Al48N48)", "r²SCAN+rVV10": 15.2, "r²SCAN": 14.6, "PBEsol": 17.1, "LDA": 17.7}, {"member": "n = 4 (Al40Mg4Si4N48)", "r²SCAN+rVV10": 16.1, "r²SCAN": 15.1, "PBEsol": 18.1, "LDA": 18.9}, {"member": "n = 8 (Al32Mg8Si8N48)", "r²SCAN+rVV10": 15.8, "r²SCAN": 14.8, "PBEsol": 17.5, "LDA": 18.4}], "agreement": {"margin": 0.15, "all methods": {"on_each_member's_sign": {"agree": 3, "disagree": 0}, "on_each_pair's_order": {"agree": 3, "disagree": 0}}, "r²SCAN against r²SCAN+rVV10": {"on_each_member's_sign": {"agree": 3, "disagree": 0}, "on_each_pair's_order": {"agree": 3, "disagree": 0}, "mean_difference": -0.867, "mean_absolute_difference_as_percent_of_the_mean_size": 5.5, "mean_absolute_difference_in_changes_between_members_as_percent_of_their_mean_size": 44.4}, "PBEsol against r²SCAN+rVV10": {"on_each_member's_sign": {"agree": 3, "disagree": 0}, "on_each_pair's_order": {"agree": 3, "disagree": 0}, "mean_difference": 1.87, "mean_absolute_difference_as_percent_of_the_mean_size": 11.9, "mean_absolute_difference_in_changes_between_members_as_percent_of_their_mean_size": 33.3}, "LDA against r²SCAN+rVV10": {"on_each_member's_sign": {"agree": 3, "disagree": 0}, "on_each_pair's_order": {"agree": 3, "disagree": 0}, "mean_difference": 2.63, "mean_absolute_difference_as_percent_of_the_mean_size": 16.8, "mean_absolute_difference_in_changes_between_members_as_percent_of_their_mean_size": 33.3}}}, {"quantity": "the wurtzite phase's C33, in GPa", "methods_and_checks": ["DFT, for one domain at 0 K, from structures that the learned potential PET-MAD proposed. Each functional has its own relaxations. Against measurements, the stiffness of stress-free cells in r²SCAN+rVV10 had errors of −16 to +14% (19 values) in AlN and its alloys."], "members": [{"member": "n = 0 (Al48N48)", "r²SCAN+rVV10": 293.0, "r²SCAN": 294.0, "PBEsol": 264.0, "LDA": 275.0}, {"member": "n = 4 (Al40Mg4Si4N48)", "r²SCAN+rVV10": 274.0, "r²SCAN": 276.0, "PBEsol": 246.0, "LDA": 256.0}, {"member": "n = 8 (Al32Mg8Si8N48)", "r²SCAN+rVV10": 264.0, "r²SCAN": 266.0, "PBEsol": 238.0, "LDA": 248.0}], "agreement": {"margin": 1.5, "all methods": {"on_each_member's_sign": {"agree": 3, "disagree": 0}, "on_each_pair's_order": {"agree": 3, "disagree": 0}}, "r²SCAN against r²SCAN+rVV10": {"on_each_member's_sign": {"agree": 3, "disagree": 0}, "on_each_pair's_order": {"agree": 3, "disagree": 0}, "mean_difference": 1.67, "mean_absolute_difference_as_percent_of_the_mean_size": 0.6, "mean_absolute_difference_in_changes_between_members_as_percent_of_their_mean_size": 3.4}, "PBEsol against r²SCAN+rVV10": {"on_each_member's_sign": {"agree": 3, "disagree": 0}, "on_each_pair's_order": {"agree": 3, "disagree": 0}, "mean_difference": -27.7, "mean_absolute_difference_as_percent_of_the_mean_size": 10.0, "mean_absolute_difference_in_changes_between_members_as_percent_of_their_mean_size": 10.3}, "LDA against r²SCAN+rVV10": {"on_each_member's_sign": {"agree": 3, "disagree": 0}, "on_each_pair's_order": {"agree": 3, "disagree": 0}, "mean_difference": -17.3, "mean_absolute_difference_as_percent_of_the_mean_size": 6.3, "mean_absolute_difference_in_changes_between_members_as_percent_of_their_mean_size": 6.9}}}]}